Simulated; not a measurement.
{"formula": "Sr6Bi3P", "space_group": "P2_1/c", "property": "spin–orbit splittings at the band edges", "method": {"name": "r²SCAN with spin–orbit coupling", "program": "dft", "known_error": "In our tests on 11 semiconductors with no atom heavier than tellurium, r²SCAN's split-off energies were typically 5% under the measured ones (in Carrier and Wei, arXiv:cond-mat/0403409), while its gaps are usually too narrow, and its spin splittings have had only one test against measurement (Sakano et al., arXiv:1205.3005)."}, "notes": ["The bands, and so the gap, were made self-consistent with spin–orbit coupling, with no atom moved.", "The crystal has an inversion, which with time reversal keeps every level twofold, so no band's spins are split.", "The remaining notes are on the crystal's structure and ground state.", "The ground state's two gaps alone don't show whether spin–orbit coupling has inverted the bands.", "Without spin–orbit coupling, the gap in r²SCAN+rVV10 of a compound of Pb, Bi or Po can be far wider than the real one, as it is in PbTe and Bi₂Te₃.", "With spin–orbit coupling a gap in r²SCAN+rVV10 is usually too narrow, unless the bands are inverted, so it needn't be nearer the real one than the gap without."], "caution": "Some of these results are doubtful; see the notes after them.", "values": {"r²SCAN_gap_without_the_coupling_eV": 0.81, "r²SCAN_gap_with_the_coupling_eV": 0.56, "valence_top_at": "Γ", "conduction_bottom_at": "Γ", "valence_spin_splitting_meV": 0, "valence_spin_splitting_coefficient_α_eV_Å": 0, "conduction_spin_splitting_meV": 0, "conduction_spin_splitting_coefficient_α_eV_Å": 0}, "structure": {"cell": {"a": 8.052, "b": 8.641, "c": 13.958, "beta": 124.85}, "sites": [["Sr", "4e", 0.1342, 0.1791, 0.4374], ["Sr", "4e", 0.2561, 0.7014, 0.4299], ["Sr", "4e", 0.3984, 0.0655, 0.2611], ["Bi", "2a", 0, 0, 0], ["Bi", "4e", 0.2228, 0.078, 0.7478], ["P", "2d", 0.5, 0, 0.5]], "relaxed_in": "r²SCAN+rVV10", "starting_structure": "a calculated one from the Alexandria database"}, "ground_state": {"method": "r²SCAN+rVV10", "program": "dft", "energy_above_hull_meV_per_atom": 54, "magnetic_order": "none"}, "notes_on_the_results": {"notes": ["In so narrow a gap the coupling may have inverted the bands, which this calculation doesn't check.", "Without the coupling, neither edge is a threefold level that lies clear of the other bands, so no split-off energy is given."]}, "run_times": {"this_property": ["r²SCAN single point (20 atoms, 12 k-points): 17 s on 4 vCPUs (AMD EPYC).", "r²SCAN single point (20 atoms, 60 k-points): 15 s on 16 vCPUs (AMD EPYC).", "r²SCAN single point with band energies, 2 runs (20 atoms, 36 k-points): 18 s (bands at 20 k-points) and 33 s (bands at 84 k-points) on 16 vCPUs (AMD EPYC).", "r²SCAN+SOC single point with band energies (20 atoms, 24 k-points, with a search for the band edges over many further k-points): 43 s on 16 vCPUs (AMD EPYC).", "Together these used 30 vCPU-minutes."]}}